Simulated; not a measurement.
{"formula": "RbTl2PuF6", "space_group": "P2_1/c", "property": "relaxed structure and formation energy", "method": {"name": "r²SCAN", "program": "dft", "known_error": "On compounds of Pa to Cm in our tests, with or without rVV10, it missed over 50 measured formation enthalpies by 0.07 to 0.08 eV per atom and 147 volumes by 2.2% on average."}, "notes": ["A learned potential took the relaxation's first steps, and DFT finished it. No distortion of lower symmetry was looked for, except any that an order of spins or orbitals brings, so the crystal may be unstable against one.", "The values with spin–orbit coupling rest on a further run, with no atom moved and the spins started along c. All the others leave it out. With Pa to Cm we haven't tested the coupling's effect on the formation energy against measurement, and it can differ much between functionals and between programs.", "The hull is built from a list of measured and predicted phases of these elements, in the same method. Most of those were relaxed by a learned potential and then loosely by DFT, which in a few left the potential's cell as it was.", "In our tests the cohesive energies of Th to Cm missed by up to 1 eV per atom.", "Without spin–orbit coupling, which lowers free atoms of Tl, Pb, Bi and Po, the cohesive energy is too high.", "The density takes Pu's mass number as 244.", "A label such as F1 counts that element's sites, in the structure's order.", "The formation energy is relative to bcc Rb, hcp Tl, distorted δ-Pu (not its usual form, antiferromagnetic in r²SCAN, unlike the real metal) and F₂ molecules.", "Our list of phases has no other structure of this formula, so none was compared.", "A partly filled 5f shell has several states in r²SCAN, and a calculation can end in one that is up to 0.1 eV per atom above the lowest, with another gap and another ranking of the magnetic orders.", "The moments on plutonium are the spins alone, without the orbital moment, which opposes the spin and is usually as large or larger. The real moments on plutonium, and their order, may be quite different, or they may vanish. With five 5f electrons plutonium's real moment is about 1 μB at most, and with six it is zero, so a larger spin here doesn't mean a larger real moment.", "Plutonium has no stable isotope, so this crystal is radioactive.", "Its two gaps alone don't show whether spin–orbit coupling has inverted the bands.", "With spin–orbit coupling a gap in r²SCAN is usually too narrow, unless the bands are inverted, so it needn't be nearer the real one than the gap without.", "r²SCAN can choose the wrong magnetic order, or give one to a crystal that really has none."], "caution": "Some of these results are doubtful; see the notes after them.", "values": {"formation_energy_eV_per_atom": -2.958, "energy_above_hull_meV_per_atom": 65, "cohesive_energy_eV_per_atom": 4.3, "band_gap_eV": 1.02, "gap_is_direct": true, "least_direct_gap_eV": 1.02, "density_g_per_cm3": 6.54, "volume_Å3_per_atom": 21.65, "magnetic_order": "ferromagnetic", "kind_of_order_is_decided_in_this_method": false, "net_moment_μB_per_formula_unit": 5.0, "formation_energy_with_spin_orbit_eV_per_atom": -2.905, "band_gap_with_spin_orbit_eV": 0.45, "dimensions_of_bonding": 3, "is_polar": false, "nearest_neighbours_Å": {"Pu–F": 2.28, "Tl–F": 2.69, "Rb–F": 2.77}, "neighbours": {"Rb": "6 F (2 at 2.77, 2 at 2.79 and 2 at 2.85 Å) [RbF₆ octahedron, angles 74 to 106°]", "Tl": "6 F at 2.69 to 2.95 Å", "Pu": "6 F (4 at 2.28 and 2 at 2.32 Å) [PuF₆ octahedron, angles 81 to 99°]", "F1": "1 Pu at 2.32 Å, 2 Tl at 2.69 and 2.71 Å and 1 Rb at 2.77 Å", "F2": "1 Pu at 2.28 Å, 2 Tl at 2.79 and 2.95 Å and 1 Rb at 2.85 Å", "F3": "1 Pu at 2.28 Å, 2 Tl at 2.71 and 2.80 Å and 1 Rb at 2.79 Å"}, "shortest_distances_of_other_pairs_Å": {"Rb–Tl": 3.88, "Tl–Pu": 3.89}, "lowest_mixture_of_other_formulas": [{"formula": "RbPuF4", "space_group": "Pnma", "share_of_atoms": 0.6, "formation_energy_eV_per_atom": -3.783, "structure_is_by_analogy": true}, {"formula": "TlF", "space_group": "Pbcm", "share_of_atoms": 0.4, "formation_energy_eV_per_atom": -1.882, "structure_is_from": "the Materials Project"}], "energy_above_that_mixture_meV_per_atom": 65}, "structure": {"cell": {"a": 6.548, "b": 7.084, "c": 11.359, "beta": 124.75}, "sites": [["Rb", "2a", 0, 0, 0], ["Tl", "4e", 0.2203, 0.044, 0.7296], ["Pu", "2d", 0.5, 0, 0.5], ["F", "4e", 0.1705, 0.1488, 0.485], ["F", "4e", 0.2252, 0.7544, 0.4119], ["F", "4e", 0.3988, 0.0853, 0.2791]], "relaxed_in": "r²SCAN", "before_relaxation": {"source": "a calculated one from the Alexandria database", "space_group": "P2_1/c", "cell": {"a": 6.667, "b": 7.083, "c": 11.547, "beta": 124.06}, "sites": [["Rb", "2a", 0, 0, 0], ["Tl", "4e", 0.222, 0.0394, 0.7319], ["Pu", "2d", 0.5, 0, 0.5], ["F", "4e", 0.1674, 0.1532, 0.4708], ["F", "4e", 0.2456, 0.7431, 0.4149], ["F", "4e", 0.3978, 0.0747, 0.2799]]}}, "notes_on_the_results": {"notes": ["The lowest orders that were compared lie within 1 meV per magnetic atom of each other, so in this method the crystal would order only below about 10 K, if at all, unless other pairs of spins couple more strongly.", "Through its 6 F, Tl shares edges with 1 Tl and 2 Pu, and corners with 4 Tl (Tl–F–Tl 112 to 127°) and 2 Pu. Through its 6 F, Pu shares edges with 4 Tl, and corners with 4 Tl. That count leaves out Rb.", "The magnetic order is undecided, since the lowest states are too close to rank with confidence.", "The band gap is direct, at Γ. Both edges of the gap belong to the majority spin. r²SCAN puts the filled 5f levels of plutonium too high and the empty ones too low, so the real gap may be much wider than r²SCAN's, as it was by 1.5 to 2 eV in our tests of three dioxides."]}, "run_times": {"relaxation_and_ground_state": ["The learned potential PET-OMat, first guess at the structure, which DFT may not use (20 atoms): 14 s on 4 vCPUs (AMD EPYC).", "r²SCAN single point, 4 runs (20 atoms, 24 k-points, spin-polarised): from 82 s (light settings) to 2.8 min on 4 vCPUs (Intel Xeon), summing to 7.5 min.", "r²SCAN single point, 9 runs (spin-polarised): from 32 s (20 atoms, 24 k-points, light settings) to 7.2 min (40 atoms, 48 k-points) on 16 vCPUs, summing to 14 min.", "r²SCAN relaxation (20 atoms, 48 k-points, spin-polarised, 14 steps): 11 min on 16 vCPUs (Intel Xeon).", "r²SCAN single point with band energies, 3 runs (20 atoms, spin-polarised): from 56 s (18 k-points, bands at 15 k-points) to 3.2 min (96 k-points, bands at 78 k-points) on 16 vCPUs (Intel Xeon), summing to 6.3 min.", "r²SCAN+SOC single point with band energies, 2 runs (20 atoms, 18 k-points): 4.6 min (bands at 15 k-points) and 16 min (with a search for the band edges over many further k-points) on 16 vCPUs (Intel Xeon).", "Together these used 14 vCPU-hours."]}}